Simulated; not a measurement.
{"formula": "Ba3GaN3", "space_group": "P6_3/m", "property": "infrared spectrum", "method": {"name": "r²SCAN, from the harmonic vibrations at Γ and the Born charges", "program": "dft", "known_error": "In our tests of r²SCAN on 200 measured infrared and Raman lines of 41 crystals, half of the frequencies were within 1.6% and nine in ten within 7%, soft ones worst, but no intensity was compared with a measurement."}, "notes": ["By symmetry, the optical modes are 4Ag + 2E1g + 5E2g, seen in Raman spectra alone; 2Au + 4E1u, seen in infrared spectra alone; and 3Bg + 4Bu + 2E2u, seen in neither.", "Only a few kinds of bond are examined in naming a mode's motion, so it may also stretch others.", "The lines are at their harmonic, transverse frequencies. Stability away from Γ wasn't calculated. Intensities are areas, averaged over directions and for a mole of the formula as it's written. A relative one has the largest as 100, and is null where symmetry forbids the line. Brackets give the direction of the field that is absorbed. Only the main shares of the kinetic energy are given."], "values": {"infrared_active_lines": 6, "strongest_line_cm-1": 361, "its_intensity_km_per_mol": 2879, "total_intensity_km_per_mol": 6591, "highest_polar_longitudinal_frequency_cm-1": 583, "lines": [{"frequency_cm-1": 67, "symmetry": "Bu", "relative_intensity": null, "raman_active": false, "kinetic_energy": "Ba 96%"}, {"frequency_cm-1": 72, "symmetry": "E2g", "relative_intensity": null, "raman_active": true, "kinetic_energy": "Ba 89%"}, {"frequency_cm-1": 84, "symmetry": "E1g", "relative_intensity": null, "raman_active": true, "kinetic_energy": "Ba 99%"}, {"frequency_cm-1": 85, "symmetry": "E2u", "relative_intensity": null, "raman_active": false, "kinetic_energy": "Ba 96%"}, {"frequency_cm-1": 96, "symmetry": "E2g", "relative_intensity": null, "raman_active": true, "kinetic_energy": "Ba 75%, Ga 20%"}, {"frequency_cm-1": 96, "symmetry": "Ag", "relative_intensity": null, "raman_active": true, "kinetic_energy": "Ba 97%"}, {"frequency_cm-1": 102, "symmetry": "E1u (⊥ c)", "relative_intensity": 0, "raman_active": false, "kinetic_energy": "Ba 92%"}, {"frequency_cm-1": 105, "symmetry": "Bg", "relative_intensity": null, "raman_active": false, "kinetic_energy": "Ga 52%, Ba 42%"}, {"frequency_cm-1": 111, "symmetry": "Ag", "relative_intensity": null, "raman_active": true, "kinetic_energy": "Ba 99%"}, {"frequency_cm-1": 112, "symmetry": "Au (∥ c)", "relative_intensity": 16, "raman_active": false, "kinetic_energy": "Ga 58%, Ba 21%, N 21%", "motion": "shifts GaN₃ groups"}, {"frequency_cm-1": 123, "symmetry": "Bg", "relative_intensity": null, "raman_active": false, "kinetic_energy": "Ba 55%, Ga 29%, N 16%"}, {"frequency_cm-1": 124, "symmetry": "Bu", "relative_intensity": null, "raman_active": false, "kinetic_energy": "Ba 96%"}, {"frequency_cm-1": 159, "symmetry": "E2u", "relative_intensity": null, "raman_active": false, "kinetic_energy": "N 96%", "motion": "turns GaN₃ groups"}, {"frequency_cm-1": 163, "symmetry": "E2g", "relative_intensity": null, "raman_active": true, "kinetic_energy": "Ga 45%, Ba 35%, N 21%", "motion": "shifts GaN₃ groups"}, {"frequency_cm-1": 168, "symmetry": "E1u (⊥ c)", "relative_intensity": 38, "raman_active": false, "kinetic_energy": "Ga 49%, Ba 29%, N 23%", "motion": "shifts GaN₃ groups"}, {"frequency_cm-1": 194, "symmetry": "E1g", "relative_intensity": null, "raman_active": true, "kinetic_energy": "N 99%", "motion": "turns GaN₃ groups"}, {"frequency_cm-1": 237, "symmetry": "Bu", "relative_intensity": null, "raman_active": false, "kinetic_energy": "N 93%", "motion": "turns GaN₃ groups"}, {"frequency_cm-1": 247, "symmetry": "Au (∥ c)", "relative_intensity": 28, "raman_active": false, "kinetic_energy": "N 71%, Ga 28%", "motion": "bends GaN₃ groups"}, {"frequency_cm-1": 263, "symmetry": "Ag", "relative_intensity": null, "raman_active": true, "kinetic_energy": "N 96%", "motion": "turns GaN₃ groups"}, {"frequency_cm-1": 271, "symmetry": "Bg", "relative_intensity": null, "raman_active": false, "kinetic_energy": "N 78%, Ga 19%", "motion": "bends GaN₃ groups"}, {"frequency_cm-1": 361, "symmetry": "E1u (⊥ c)", "relative_intensity": 100, "raman_active": false, "kinetic_energy": "N 84%, Ga 15%", "motion": "bends GaN₃ groups"}, {"frequency_cm-1": 387, "symmetry": "E2g", "relative_intensity": null, "raman_active": true, "kinetic_energy": "N 88%", "motion": "bends GaN₃ groups"}, {"frequency_cm-1": 533, "symmetry": "E2g", "relative_intensity": null, "raman_active": true, "kinetic_energy": "N 81%, Ga 18%", "motion": "stretches Ga–N antisymmetrically"}, {"frequency_cm-1": 546, "symmetry": "E1u (⊥ c)", "relative_intensity": 46, "raman_active": false, "kinetic_energy": "N 84%, Ga 16%", "motion": "stretches Ga–N antisymmetrically"}, {"frequency_cm-1": 573, "symmetry": "Ag", "relative_intensity": null, "raman_active": true, "kinetic_energy": "N 100%", "motion": "stretches Ga–N symmetrically"}, {"frequency_cm-1": 575, "symmetry": "Bu", "relative_intensity": null, "raman_active": false, "kinetic_energy": "N 100%", "motion": "stretches Ga–N symmetrically"}]}, "structure": {"cell": {"a": 8.013, "c": 5.764}, "sites": [["Ba", "6h", 0.3615, 0.0691, 0.25], ["Ga", "2c", "1/3", "2/3", 0.25], ["N", "6h", 0.1085, 0.6914, 0.25]], "relaxed_in": "r²SCAN", "starting_structure": "a calculated one from the Materials Project"}, "ground_state": {"method": "r²SCAN", "program": "dft", "energy_above_hull_meV_per_atom": 0, "magnetic_order": "none"}, "notes_on_the_results": {"notes": ["The Born charges, as means over directions and each element's atoms, are 2.58 for Ba, 1.38 for Ga and −3.04 for N. A line's dipole needn't follow from the mean Born charges, since their principal values run from 1.72 to 3.58 for Ba, from −0.35 to 2.25 for Ga and from −3.62 to −2.34 for N.", "The remaining notes are on the crystal's structure and ground state.", "At its size, the gap in r²SCAN is typically 20 to 40% too narrow, by our tests, and can be under half the real one."]}, "run_times": {"this_property": ["r²SCAN DFPT Γ-point phonons, permittivity and Born charges with their ground state (14 atoms, 175 k-points, further k-points of its own for the field's response): 2.0 min on 16 vCPUs (AMD EPYC)."]}}